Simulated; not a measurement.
{"step": "RuO(hfac)* → RuO* + hfac*", "abbreviations": {"hfac": "hexafluoroacetylacetonate, C5HO2F6"}, "face": "Ru(0001)", "about": "Part of a network of reactions for the thermal atomic layer deposition of Ru on itself. The slab was cut from the crystal at rev-vdW-DF2's lattice (a = 2.711, c = 4.276 Å), and is 6.4 Å thick, with its lowest 50% of atoms held. In rev-vdW-DF2's tests of this slab with Cl, CO and an adatom, a finer k-mesh than the energies' moved an energy of adsorption by up to 0.01 eV (0.5%), a wider cell (where the site was the same) by 0.01 eV (0.6%), and more held layers by 0.07 eV (3.3%), where the percentages are of those energies' mean size.", "method": "Plane-wave PAW DFT in our DFT code. rev-vdW-DF2 made the structures and vibrations, from starts that learned potentials proposed, and r²SCAN+rVV10, optB88-vdW and RPBE are single points on those structures. optB88-vdW is close kin to rev-vdW-DF2, so their agreement shows little, and RPBE has no dispersion, so it binds large fragments too weakly. A star marks what is adsorbed. Each fragment is alone in its cell on a clean face, where a film that grows is crowded and rough. Energies are electronic, with no zero-point energy unless they say so. The slab is Ru100, with its lowest 50 atoms held, in a cell of 1.59 nm² by 25 Å, with a dipole correction. Its k-mesh is 2×2 shifted for structures and 3×3 shifted for energies, which are extrapolated from a Gaussian smearing of 0.2 eV. Each energy had a search for lower electronic states. rev-vdW-DF2's also tested for a magnet, and the other methods have spin only where it found one. Wavenumbers are with the slab held still, so by the reduced mass the stretch of a bond to one of its atoms is too low, by up to about half where that atom is much the lighter. Reactants and products are each at their lowest found, and apart, from runs that aren't among those timed here. Atoms count as bonded within 1.22 times the sum of their covalent radii plus 0.1 Å, and hollows of different stacking aren't told apart.", "search": "The learned potential PET-MAD began 32 scans, and refined the lowest, which it also tried at 24 other places. Another learned potential climbed from 32 copies of the lowest tops. DFT tried 3 of the lowest paths, and a lower one may exist. Moves between sites and conformers are taken to be faster than the step. One calculator jumped between all these structures, which is the likely cause of any warning on its trajectory's energy.", "known_errors": ["Against 15 barriers of small molecules on Ru, Rh, Ir and NiAl, derived from measurements (three are those of functionals that match molecular beams, one of them RPBE), the mean absolute error was 0.41 eV (46% of the mean size) in rev-vdW-DF2, 0.50 (55%) in r²SCAN+rVV10, 0.35 (39%) in optB88-vdW and 0.16 (18%) in RPBE. On average rev-vdW-DF2 put the 7 from the gas 0.56 eV (77%) too low, the 5 splittings on the surface 0.29 eV (31%) too low and the 3 recombinations 0.28 eV (22%) too high. In rev-vdW-DF2, 29 differences between them of over 0.2 eV (0.87 on average) were 58% off, and 86% had the right sign. So rev-vdW-DF2 missed our pass mark (0.2 eV and 25%, with differences under 50% off and 85% right in sign). RPBE met it. Trends between faces are barely tested. No measured case had a halogen, a precursor or a large ligand, or was on Mo or a silicide.", "In all 26 whole reactions that were checked against tabulated enthalpies (of metal halides, carbonyls and RuO₄), all four methods put the way from the gaseous precursor to the film too far uphill, by a mean 1.6 to 1.9 eV a molecule (47% to 57% of the mean size). Their spread doesn't show this error, and how it's shared among the steps is unknown.", "A random 162 steps were searched again on PET-MAD alone, about three times as hard and from another seed. In rev-vdW-DF2 its top was over 0.1 eV lower (about 14% of a typical barrier) in 24, and that much higher in 11. Only 10 of the lower ones were converged saddles that lead to the products, and those were at most 0.5 eV lower.", "As a test of the program alone, VASP made r²SCAN+rVV10 single points on the same structures for 1099 steps of smaller fragments without spin. Its barriers differed from our DFT code's by a mean 0.004 eV (0.6% of their mean size), and by at most 0.03."], "outcome": "The top is a saddle that was converged on DFT's forces, with a negative curvature along its mode. DFT relaxations from its two sides gave the structures before and after it. Those could stop at 0.05 eV/Å, so either may be a shelf and no true minimum.", "top_above_the_reactants_eV": {"rev-vdW-DF2": 0.71, "r²SCAN+rVV10": 0.81, "optB88-vdW": 0.69, "RPBE": 0.61, "range": "0.20 eV, 28% of their mean size (0.12 eV without RPBE)"}, "reaction_energy_eV": {"rev-vdW-DF2": 0.11, "r²SCAN+rVV10": 0.18, "optB88-vdW": 0.12, "RPBE": -0.27, "range": "0.45 eV, 265% of their mean size (0.07 eV without RPBE)", "signs": "differ, but only by RPBE's"}, "rates": {"about": "By transition-state theory, at kT/h over the highest in free energy of the top and the two sides, with no tunnelling, diffusion or count of equivalent paths. Where two fragments meet, a constant is per site, and is to be multiplied by both coverages. The adsorbate's atoms vibrate harmonically on a rigid slab, with imaginary modes and those under 50 cm⁻¹ raised to that, which understates the entropy of what is loosely bound.", "°C": [200, 300, 400], "forward": {"rev-vdW-DF2_zero_point_change_to_the_top_eV": -0.01, "rev-vdW-DF2_prefactor_over_the_top_at_300_°C_per_s": "6.1e+12", "log10_rate_constant_per_s": {"rev-vdW-DF2": [5.2, 6.6, 7.5], "r²SCAN+rVV10": [4.2, 5.7, 6.8], "optB88-vdW": [5.5, 6.8, 7.7], "RPBE": [6.3, 7.5, 8.3], "range": [2.1, 1.8, 1.5], "range_without_RPBE": [1.3, 1.1, 0.9]}}, "backward": {"rev-vdW-DF2_zero_point_change_to_the_top_eV": -0.02, "rev-vdW-DF2_prefactor_over_the_top_at_300_°C_per_s": "1.1e+12", "log10_rate_constant_per_s": {"rev-vdW-DF2": [5.8, 6.9, 7.7], "r²SCAN+rVV10": [5.5, 6.6, 7.4], "optB88-vdW": [6.1, 7.2, 7.9], "RPBE": [2.8, 4.4, 5.6], "range": [3.3, 2.8, 2.3], "range_without_RPBE": [0.6, 0.6, 0.5]}}}, "in_rev-vdW-DF2": {"apart": {"RuO(hfac)*": "Ru to 3 Ru; O to 2 Ru (×2); C to 1 Ru (×2); C to 2 Ru", "RuO*": "Ru to 3 Ru", "hfac*": "O to 2 Ru (×2); C to 1 Ru (×2); C to 2 Ru"}, "along_the_path": {"before": {"eV_against_the_top_on_the_structures_mesh": -0.16, "parting_Ru1–O8_Å": 2.17, "bonded": "Ru to 3 Ru; O to 1 Ru (×2); O to 2 Ru; C to 1 Ru (×3)"}, "top": {"eV_against_the_top_on_the_structures_mesh": 0.0, "parting_Ru1–O8_Å": 2.7, "bonded": "Ru to 4 Ru; O to 1 Ru; O to 2 Ru (×2); C to 1 Ru (×3)"}, "after": {"eV_against_the_top_on_the_structures_mesh": -0.09, "parting_Ru1–O8_Å": 3.21, "bonded": "Ru to 3 Ru; O to 1 Ru; O to 2 Ru (×2); C to 1 Ru (×2); C to 2 Ru"}}, "at_the_top": {"bonds_to_the_slab_Å": {"Ru1–Ru(s)": [2.34, 2.43, 2.93, 2.97], "O2–Ru(s)": [1.95], "O3–Ru(s)": [2.16, 2.19], "C4–Ru(s)": [2.13], "C5–Ru(s)": [2.41], "C7–Ru(s)": [2.15], "O8–Ru(s)": [2.13, 2.29]}, "own_bonds_Å": {"Ru1–O2": 1.85, "O3–C4": 1.39, "C4–C5": 1.47, "C5–C7": 1.45, "C7–O8": 1.4, "C7–C9": 1.52, "C9–F10": 1.35, "C9–F11": 1.36, "C9–F12": 1.36, "C4–C13": 1.53, "C13–F14": 1.35, "C13–F15": 1.35, "C13–F16": 1.36}, "bader_charge_e": -1.75, "bader_charges_e": {"Ru1": 0.49, "O2": -0.78, "O3": -0.96, "C4": 0.43, "C5": -0.12, "C7": 0.41, "O8": -0.99, "C9": 1.73, "F10": -0.64, "F11": -0.64, "F12": -0.61, "C13": 1.73, "F14": -0.64, "F15": -0.61, "F16": -0.64}, "work_function_eV": {"clean": 5.29, "with_it": 5.36}, "d_band_centre_of_the_bonded_atoms_when_clean_eV": -1.46, "largest_move_of_a_slab_atom_Å": 0.19, "wavenumbers_cm-1": "68i 45 52 56 60 62 87 107 122 163 176 185 192 228 231 274 311 337 353 366 380 392 435 449 488 512 544 557 581 606 637 680 729 754 768 874 950 966 1045 1051 1083 1087 1148 1163 1206 1220 1380 3081", "structure_Å": "Ru1 0.00 0.00 1.86; O2 1.65 0.81 2.03; O3 -4.20 2.19 1.73; C4 -5.32 1.39 1.99; C5 -5.14 -0.06 2.12; H6 -5.96 -0.55 2.65; C7 -3.93 -0.85 2.05; O8 -2.69 -0.25 1.79; C9 -3.82 -1.95 3.10; F10 -5.00 -2.55 3.34; F11 -2.93 -2.93 2.74; F12 -3.36 -1.44 4.27; C13 -6.21 2.01 3.06; F14 -7.33 1.27 3.27; F15 -5.55 2.10 4.24; F16 -6.62 3.27 2.74; Ru(s) -1.98 -1.24 0.04; Ru(s) 0.82 -1.40 0.06; Ru(s) -0.67 1.28 0.01; Ru(s) 2.11 1.10 0.16; Ru(s) -4.67 3.44 0.03; Ru(s) -3.29 1.13 0.05; Ru(s) -6.11 1.07 0.03; Ru(s) -4.71 -1.29 0.09"}}, "notes": ["Whatever has over nine atoms other than H is in a wider cell than the rest. Each energy is taken against its own cell's clean slab."], "run_times": ["a search for a fragment's poses with the learned potential PET-MAD (116 atoms): 924 s on 16 vCPUs (Intel Xeon).", "a search for a step's saddles with the learned potential PET-MAD (116 atoms): 1,457 s on 16 vCPUs (AMD EPYC).", "rev-vdW-DF2 search for a saddle and its ends in our DFT code, with the learned potential PET-MAD choosing the steps, 2 runs (116 atoms): 1,308 to 2,979 s each on 16 vCPUs (AMD EPYC, Intel Xeon).", "rev-vdW-DF2 relaxation of a slab in our DFT code (100 atoms): 82 s on 16 vCPUs (AMD EPYC).", "rev-vdW-DF2 single point on a slab in our DFT code, with a search for lower electronic states, 2 runs (100 atoms): 47 to 779 s each on 16 vCPUs (AMD EPYC).", "r²SCAN+rVV10 single point on a slab in our DFT code, with a search for lower electronic states, 2 runs (100 to 116 atoms): 266 to 1,383 s each on 16 vCPUs (AMD EPYC, Intel Xeon).", "optB88-vdW single point on a slab in our DFT code, with a search for lower electronic states, 2 runs (100 to 116 atoms): 78 to 459 s each on 16 vCPUs (AMD EPYC, Intel Xeon).", "RPBE single point on a slab in our DFT code, with a search for lower electronic states, 2 runs (100 to 116 atoms): 54 to 138 s each on 16 vCPUs (AMD EPYC).", "searches for saddles and their ends with a learned potential, and not DFT (116 atoms): 19 s on one shared H100.", "rev-vdW-DF2 single point on a slab in our DFT code, with a search for lower electronic states (116 atoms): 1,344 s on 32 vCPUs (Intel Xeon).", "rev-vdW-DF2 force constants of an adsorbate by finite differences in our DFT code, 3 runs (116 atoms): 2,633 to 5,203 s each on 16 vCPUs (AMD EPYC, Intel Xeon)."]}